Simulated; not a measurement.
{"formula": "Mg6Sn3Bi", "space_group": "Cmc2_1", "property": "Mössbauer parameters", "of": {"nucleus": "119Sn"}, "method": {"name": "r²SCAN", "program": "dft", "known_error": "In our tests its isomer shifts missed 27 measured ones by 0.12 mm/s on average, and its splittings were typically a quarter off, and too large for tin(II)."}, "notes": ["The parameters are for atoms at rest. Velocities are for the γ ray of 23.87 keV. The splitting has the sign of eQVzz, for the excited level's tabulated quadrupole moment Q of −132 mb (Stone, IAEA, INDC(NDS)-0833, 2021). A site's number counts its element's sites in the structure's order.", "The isomer shift is against CaSnO₃ or SnO₂, from the density at the nucleus by a straight line that is fitted to the measured shifts of 27 sites. How well it ranks similar crystals hasn't been tested.", "Spin–orbit coupling is left out, which can move the gradients at and beside Sn and Bi. In our tests it moved some heavy elements' by next to nothing, and Bi's in Bi₂Se₃ by over half.", "The remaining notes are on the crystal's structure and ground state.", "r²SCAN puts grey tin, the reference for Sn, about 0.1 eV per atom too far below white tin, the metal (against the real difference in Mehl et al., arXiv:2010.07168). So a metal's formation energy can be about 0.1 eV too high for each Sn atom, as our fit to measured intermetallics also finds, with a wide scatter. That changes its energy above the hull only where elemental Sn is a competing phase."], "structure": {"cell": {"a": 9.504, "b": 15.385, "c": 7.329}, "sites": [["Mg", "4a", 0, 0.0417, 0], ["Mg", "4a", 0, 0.261, 0.1689], ["Mg", "8b", 0.1799, 0.4866, 0.1102], ["Mg", "8b", 0.2057, 0.2906, 0.5149], ["Sn", "4a", 0, 0.411, 0.3771], ["Sn", "8b", 0.1566, 0.1123, 0.3384], ["Bi", "4a", 0, 0.203, 0.7957]], "relaxed_in": "r²SCAN", "starting_structure": "a calculated one from the Alexandria database"}, "values": {"sites": {"Sn1": {"isomer_shift_mm_per_s": 1.83, "quadrupole_splitting_mm_per_s": -0.11, "Vzz_1e21_V_per_m2": 1.26, "asymmetry": 0.56, "Vzz_axis": "along c"}, "Sn2": {"isomer_shift_mm_per_s": 2.1, "quadrupole_splitting_mm_per_s": -1.02, "Vzz_1e21_V_per_m2": 11.2, "asymmetry": 0.8, "Vzz_axis": "at 71° to its shortest bond (to Mg)"}}, "mean_isomer_shift_mm_per_s": 2.01}, "ground_state": {"method": "r²SCAN", "program": "dft", "energy_above_hull_meV_per_atom": 120, "magnetic_order": "none"}, "notes_on_the_results": {"notes": ["At Sn1, a coarser mesh of k-points changes the quadrupole splitting by 0.01 mm/s.", "By Löwdin's projections, Sn1's valence shell holds 1.71 s and 4.54 p electrons, of which the p orbital along the axis of Vzz holds 1.50 electrons, and the two across it 1.52 each on average; Sn2's valence shell holds 1.72 s and 3.82 p electrons, of which the p orbital along the axis of Vzz holds 1.03 electrons, and the two across it 1.40 each on average. These counts move charge from anions to cations, so they compare only between sites with like neighbours, and to about 0.03 electron. In our tests such counts followed large changes of a gradient, but not always those of about 10%. In a few test crystals an s electron was worth about +3.6 mm/s of shift, and a p electron −0.4."]}, "run_times": {"this_property": ["r²SCAN single point with electric field gradients, 2 runs (20 atoms): 28 s (192 k-points) and 48 s (360 k-points) on 16 vCPUs (Intel Xeon).", "r²SCAN single point (20 atoms, 192 k-points): 88 s on 16 vCPUs (Intel Xeon).", "Together these used 44 vCPU-minutes."]}}